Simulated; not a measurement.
{"step": "Ir(MeCp)(cod)* + O* → Ir(cyclo[CCH2CH2CHCHCH2CH2CH])(MeCp)* + OH*", "covered_by": "O*, 12 in the cell, or 7.4 a nm²", "abbreviations": {"MeCp": "methylcyclopentadienyl, C6H7", "cod": "1,5-cyclooctadiene, C8H12"}, "face": "Ir(111)", "about": "Part of a network of reactions for the thermal atomic layer deposition of Ir on itself. The slab was cut from the crystal at rev-vdW-DF2's lattice (a = 3.859 Å), and is 11.1 Å thick, with its lowest 67% of atoms held. In rev-vdW-DF2's tests of this slab with Cl, CO and an adatom, a finer k-mesh than the energies' moved an energy of adsorption by up to 0.02 eV (1.0%), a wider cell (where the site was the same) by 0.05 eV (2.3%), and more held layers by 0.06 eV (2.9%), where the percentages are of those energies' mean size.", "method": "Plane-wave PAW DFT in our DFT code. rev-vdW-DF2 made the structures and vibrations, from starts that learned potentials proposed, and r²SCAN+rVV10, optB88-vdW and RPBE are single points on those structures. optB88-vdW is close kin to rev-vdW-DF2, so their agreement shows little. RPBE has no dispersion, so it binds large fragments too weakly, to the slab and to each other. A star marks what is adsorbed. Energies are electronic, with no zero-point energy unless they say so. PET-MAD ran with D3 dispersion. The slab is Ir150, with its lowest 100 atoms held, in a cell of 1.61 nm² by 32.5 Å, with a dipole correction. Its k-mesh is 2×2 shifted for structures and 3×3 shifted for energies, which are extrapolated from a Gaussian smearing of 0.2 eV. Each energy had a search for lower electronic states. rev-vdW-DF2's also tested for a magnet, and the other methods have spin only where it found one. In a bond or a structure the slab's atoms are marked (s) and the layer's (l), and z is from the slab's highest atom under the layer alone. Atoms count as bonded within 1.22 times the sum of their covalent radii plus 0.1 Å, and hollows of different stacking aren't told apart. Wavenumbers are with the slab held still, so by the reduced mass the stretch of a bond to one of its atoms is too low, by up to about half where that atom is much the lighter. The layer is held still too, so the stretch of a heavy atom's bond to one of its light atoms can be several times too low. The layer's copies are spectators, and whatever the equation names is added to them. Every structure has that same count, which stay whole on the slab but are arranged anew, and its energy is taken against the layer alone, as its own search arranged it, which needn't be the lowest way. What is added can squeeze the spectators into the rest of a small cell, which can cost more than on a wide face at this coverage. Only a metal atom that is added, bare or in a complex, may bond to spectators, and not if one of its ligands is their like. Any other bond to one counts as another species, and so as another step. Whether such a layer would form, or last at a process's temperature, isn't tested here. Each reactant and product is at its lowest found, in a cell of its own with the whole layer. But Ir(MeCp)(cod)* was sought by landing the free molecule, so a lower form may lie behind a barrier. A path may pass through such a form, and the values still count from the given one.", "the_layer_alone_in_rev-vdW-DF2": {"copies_by_their_bonds": {"O to 3 Ir": 12}}, "search": "The learned potential PET-MAD began 18 scans and 40 guesses with the bonds half made, tried tops in 96 further arrangements of the spectators, and refined the lowest. DFT tried 3 of its lowest paths, and a lower one may exist. Moves between sites, of the spectators too, are taken to be faster than the step.", "known_errors": ["Against 15 barriers of small molecules on Ru, Rh, Ir and NiAl, derived from measurements (three are those of functionals that match molecular beams, one of them RPBE), the mean absolute error was 0.41 eV (46% of the mean size) in rev-vdW-DF2, 0.50 (55%) in r²SCAN+rVV10, 0.35 (39%) in optB88-vdW and 0.16 (18%) in RPBE. On average rev-vdW-DF2 put the 7 from the gas 0.56 eV (77%) too low, the 5 splittings on the surface 0.29 eV (31%) too low and the 3 recombinations 0.28 eV (22%) too high. In rev-vdW-DF2, 29 differences between them of over 0.2 eV (0.87 on average) were 58% off, and 86% had the right sign. So rev-vdW-DF2 missed our pass mark (0.2 eV and 25%, with differences under 50% off and 85% right in sign). RPBE met it. Trends between faces are barely tested. No measured case had a halogen, a precursor or a large ligand, or was on Mo or a silicide.", "In all 26 whole reactions that were checked against tabulated enthalpies (of metal halides, carbonyls and RuO₄), all four methods put the way from the gaseous precursor to the film too far uphill, by a mean 1.6 to 1.9 eV a molecule (47% to 57% of the mean size). Their spread doesn't show this error, and how it's shared among the steps is unknown.", "That check is of clean faces. Among spectators only two values were checked, water's binding among O on Ru and CO's barrier to burning among O on Rh (with 0.44 of a layer, against the measured 0.5), and the mean absolute error was 0.18 eV (20% of the mean size) in rev-vdW-DF2, 0.33 (37%) in r²SCAN+rVV10, 0.18 (21%) in optB88-vdW and 0.27 (30%) in RPBE. These are too few for a pass.", "A lower arrangement may exist. A fragment that is no step's reactant has seldom had such a start.", "Of 161 random states and tops on covered faces, a search twice as long from another seed found one lower by over 0.1 eV for 29 (18%), by 1.12 eV at most, and only a higher one for 25. It found one for 1 of the 2 that had none.", "In 14 random cases with no spin in the narrower cells, VASP's r²SCAN+rVV10 gave the saddles' heights over their two ends within 0.008 eV of this program's on average (1.0% of their mean size), and 0.04 eV at worst."], "outcome": "The top is a saddle that was converged on DFT's forces, with a negative curvature along its mode. DFT relaxations from its two sides gave the structures before and after it. Those could stop at 0.05 eV/Å, so either may be a shelf and no true minimum.", "top_above_the_reactants_eV": {"covered": {"rev-vdW-DF2": 1.26, "r²SCAN+rVV10": 1.33, "optB88-vdW": 1.28, "RPBE": 1.18, "range": "0.15 eV, 12% of their mean size (0.07 eV without RPBE)"}, "clean": {"r²SCAN+rVV10": 1.12, "optB88-vdW": 1.07, "RPBE": 1.4}}, "rise_of_the_top_from_the_clean_face_eV": {"r²SCAN+rVV10": 1.06, "optB88-vdW": 0.78, "RPBE": 0.28, "signs": "agree"}, "rates": {"about": "By transition-state theory, at kT/h over the highest in free energy of the top and the two sides, with no tunnelling, diffusion or count of equivalent paths. Where two fragments meet, a constant is per site, and is to be multiplied by both coverages. The adsorbate's atoms vibrate harmonically on a rigid slab, with imaginary modes and those under 50 cm⁻¹ raised to that, which understates the entropy of what is loosely bound. They leave out the layer's own vibrations and the entropy of its arrangements. The products apart have no energy here, so no rise to them is counted.", "°C": [200, 300, 400], "forward": {"rev-vdW-DF2_zero_point_change_to_the_top_eV": -0.15, "rev-vdW-DF2_prefactor_over_the_top_at_300_°C_per_s": "1.4e+13", "log10_rate_constant_per_s": {"rev-vdW-DF2": [1.3, 3.4, 5.0], "r²SCAN+rVV10": [0.5, 2.8, 4.4], "optB88-vdW": [1.1, 3.3, 4.8], "RPBE": [2.2, 4.1, 5.6], "range": [1.7, 1.3, 1.2], "range_without_RPBE": [0.8, 0.6, 0.6]}}}, "in_rev-vdW-DF2": {"apart": {"Ir(MeCp)(cod)*": "no bond to the slab", "O*": "O to 3 Ir"}, "along_the_path": {"before": {"eV_against_the_top_on_the_structures_mesh": -0.85, "parting_C15–H16_Å": 1.1, "forming_H16–O35_Å": 2.24, "bonded": "O to 3 Ir"}, "top": {"eV_against_the_top_on_the_structures_mesh": 0.0, "parting_C15–H16_Å": 1.43, "forming_H16–O35_Å": 1.15, "bonded": "O to 2 Ir"}, "after": {"eV_against_the_top_on_the_structures_mesh": -0.06, "parting_C15–H16_Å": 1.84, "forming_H16–O35_Å": 1.01, "bonded": "O to 2 Ir"}}, "at_the_top": {"bonds_to_the_slab_Å": {"O35–Ir(s)": [2.09, 2.12]}, "own_bonds_Å": {"Ir1–C6": 2.25, "C2–C6": 1.49, "Ir1–C7": 2.24, "C6–C7": 1.44, "Ir1–C9": 2.3, "C7–C9": 1.44, "Ir1–C11": 2.3, "C9–C11": 1.42, "Ir1–C13": 2.23, "C6–C13": 1.45, "C11–C13": 1.43, "Ir1–C15": 2.02, "Ir1–C17": 2.19, "C15–C17": 1.41, "C17–C19": 1.52, "C19–C22": 1.54, "Ir1–C25": 2.12, "C22–C25": 1.53, "Ir1–C27": 2.16, "C25–C27": 1.44, "C27–C29": 1.52, "C15–C32": 1.5, "C29–C32": 1.55, "H16–O35": 1.15}, "bader_charge_e": 0.1, "bader_charges_e": {"Ir1": 0.6, "C2": 0.04, "C6": -0.06, "C7": -0.12, "C9": -0.09, "C11": -0.07, "C13": -0.1, "C15": -0.24, "C17": -0.08, "C19": 0.05, "C22": 0.05, "C25": -0.09, "C27": -0.09, "C29": 0.05, "C32": 0.04, "O35": -0.84}, "work_function_eV": {"the_layer_alone": 6.26, "with_it": 4.33}, "wavenumbers_cm-1": "806i 22 25 38 42 55 68 71 85 133 153 161 169 180 223 254 271 286 294 308 325 352 361 389 403 500 512 533 564 575 577 610 613 684 756 780 801 803 816 825 831 857 864 871 879 891 896 904 947 958 968 980 985 989 1004 1013 1031 1045 1058 1073 1131 1139 1158 1176 1197 1213 1213 1216 1240 1258 1274 1302 1309 1315 1341 1355 1368 1375 1396 1414 1423 1424 1430 1432 1438 1454 1458 2898 2928 2932 2940 2951 2962 2979 2995 2995 3000 3009 3030 3031 3060 3130 3133 3143 3155", "to_the_nearest_spectators_Å": ["H18–O(l) 2.16", "H34–O(l) 2.38", "H14–O(l) 2.82"]}}, "notes": ["Ir(MeCp)(cod)* is bound differently on the clean face (C to 1 Ir), so the two faces' values are of unlike states.", "Some of the clean face's values are from a cell of another width."], "doubts": ["Some of these results are doubtful; see the notes after them."], "notes_on_the_results": {"doubts": ["Ir(MeCp)(cod)* has no bond to the surface, but a Bader charge of +0.51 e in rev-vdW-DF2. The energy of such a transfer of charge depends on the cell's area, and these functionals tend to overstate it."]}, "run_times": ["a search for a fragment's layers with the learned potential PET-MAD (179 atoms): 2,130 s on 16 vCPUs (AMD EPYC).", "anneals by molecular dynamics, and relaxations with a learned potential, and not DFT (162 atoms): 146 s on one shared H100.", "relaxations with a learned potential, and not DFT (162 atoms): 1 s on one shared H100.", "rev-vdW-DF2 relaxation of a slab in our DFT code, 4 runs (162 atoms): 179 to 242 s each on 16 vCPUs (AMD EPYC).", "a run of our DFT code that needed more memory, 3 runs (162 to 197 atoms): 199 to 382 s each on 16 vCPUs (AMD EPYC).", "rev-vdW-DF2 single point on a slab in our DFT code, with a search for lower electronic states, 2 runs (162 atoms): 723 to 805 s each on 32 vCPUs (AMD EPYC, Intel Xeon).", "a search for a fragment's poses with the learned potential PET-MAD (184 atoms): 1,918 s on 16 vCPUs (AMD EPYC).", "a search for a step's saddles with the learned potential PET-MAD, 2 runs (185 to 197 atoms): 5,228 to 7,586 s each on 16 vCPUs (AMD EPYC, Intel Xeon).", "a search for a fragment's poses among spectators with the learned potential PET-MAD (196 atoms): 1,057 s on 16 vCPUs (AMD EPYC).", "rev-vdW-DF2 search for a saddle and its ends in our DFT code, with the learned potential PET-MAD choosing the steps (197 atoms): 8,489 s on 16 vCPUs (Intel Xeon).", "r²SCAN+rVV10 single point on a slab in our DFT code, with a search for lower electronic states, 2 runs (162 to 197 atoms): 968 to 1,176 s each on 16 vCPUs (AMD EPYC).", "optB88-vdW single point on a slab in our DFT code, with a search for lower electronic states, 2 runs (162 to 197 atoms): 267 to 803 s each on 16 vCPUs (AMD EPYC, Intel Xeon).", "RPBE single point on a slab in our DFT code, with a search for lower electronic states, 2 runs (162 to 197 atoms): 201 to 317 s each on 16 vCPUs (AMD EPYC).", "rev-vdW-DF2 single point on a slab in our DFT code, with a search for lower electronic states (162 atoms): 91 s on 16 vCPUs (AMD EPYC).", "a run of our DFT code that needed more memory (197 atoms): 1,095 s on 32 vCPUs (AMD EPYC).", "rev-vdW-DF2 single point on a slab in our DFT code, with a search for lower electronic states (197 atoms): 1,346 s on 60 vCPUs (AMD EPYC).", "rev-vdW-DF2 force constants of an adsorbate by finite differences in our DFT code, 6 runs (197 atoms): 2,379 to 5,093 s each on 16 vCPUs (AMD EPYC, Intel Xeon)."]}